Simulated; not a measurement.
{"formula": "CaIr5Zn7", "space_group": "Imm2", "property": "plasma frequency and Fermi velocity", "method": {"name": "r²SCAN", "program": "The DFT code and BoltzTraP2 26.3.1", "known_error": "In our tests on 28 metals, its plasma frequencies missed the measured ones by 13% in the median and were mostly too high, most of all in the magnets Fe and FeSn, at 1.7 and 2.6 times the measured."}, "notes": ["BoltzTraP2 interpolated the bands from 439 irreducible k-points. The sums over the Fermi surface are at 300 K, without spin–orbit coupling. The plasma frequency is Drude's, unscreened. All electrons are taken to have one mean free path λ, which isn't calculated. Correlations that make electrons heavier are left out."], "structure": {"cell": {"a": 5.485, "b": 8.759, "c": 8.481}, "sites": [["Ca", "2a", 0, 0, 0], ["Ir", "2b", 0, 0.5, 0.2624], ["Ir", "8e", 0.2442, 0.254, 0.7542], ["Zn", "2a", 0, 0, 0.3327], ["Zn", "2a", 0, 0, 0.6679], ["Zn", "2b", 0, 0.5, 0.7344], ["Zn", "4d", 0, 0.2872, 0.5004], ["Zn", "4d", 0, 0.336, 0.0071]], "relaxed_in": "r²SCAN", "starting_structure": "a calculated one from the Alexandria database"}, "values": {"plasma_frequency_eV": 2.67, "rms_fermi_velocity_1e5_m_per_s": 2.73, "resistivity_times_mean_free_path_1e-16_ohm_m2": 21.7, "lowest_plasma_frequency_eV": 1.92, "highest_plasma_frequency_eV": 3.6, "resistivity_times_mean_free_path_along_best_axis_1e-16_ohm_m2": 14.0, "resistivity_times_mean_free_path_along_worst_axis_1e-16_ohm_m2": 34.7}, "ground_state": {"method": "r²SCAN", "program": "dft", "energy_above_hull_meV_per_atom": 60, "magnetic_order": "none"}, "notes_on_the_results": {"notes": ["The plasma frequency is 3.60 eV along c, 2.19 along a and 1.92 along b, with a root mean square of 2.67. On their own k-mesh, these sums have 0.57 states per eV and atom at the Fermi level.", "The resistivity times λ is 14.0 × 10⁻¹⁶ Ω m² along c, 26.5 along a and 34.7 along b, with a harmonic mean of 21.7."]}, "run_times": {"this_property": ["r²SCAN single point with band energies, 5 runs (13 atoms, 256 k-points): from 17 s (bands at 71 k-points) to 42 s (bands at 439 k-points) on 16 vCPUs (AMD EPYC), summing to 2.7 min.", "BoltzTraP2, band interpolation and Boltzmann transport, 3 runs (13 atoms, 6 bands): from 5 s (71 irreducible k-points) to 6 s (439 irreducible k-points) on 4 vCPUs (AMD EPYC), summing to 17 s.", "Together these used 45 vCPU-minutes."]}}